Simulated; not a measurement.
{"formula": "CsCdPdF6", "space_group": "Imma", "property": "refractive index and optical absorption", "method": {"name": "r²SCAN by independent particles, moved to HSE06's gap, without excitons, local fields, phonons or spin–orbit coupling", "program": "dft", "known_error": "We have no test on magnets, and in our tests on 54 other crystals with direct gaps over 1.2 eV, it missed the refractive index measured below the gap by 3% on average."}, "notes": ["The onsets share the error of HSE06's gap. In our one test on a magnet of a 4d or 5d metal HSE06's gap was about 2 eV wider than the measured one, and in 44 magnetic insulators of 3d metals it missed by 0.7 eV on average.", "The remaining notes are on the crystal's structure and ground state.", "r²SCAN can choose the wrong magnetic order, or give one to a crystal that really has none."], "caution": "Some of these results are doubtful; see the notes after them.", "structure": {"cell": {"a": 7.574, "b": 8.271, "c": 10.358}, "sites": [["Cs", "4e", 0, 0.25, 0.6452], ["Cd", "4c", 0.25, 0.25, 0.25], ["Pd", "4a", 0, 0, 0], ["F", "4e", 0, 0.25, 0.3494], ["F", "4e", 0, 0.25, 0.9642], ["F", "16j", 0.1839, 0.0263, 0.1313]], "relaxed_in": "r²SCAN", "starting_structure": "a calculated one from the Alexandria database"}, "values": {"refractive_index_at_long_wavelengths": 1.81, "electronic_permittivity": 3.28, "refractive_index_at_589_nm": 2.03, "refractive_index_at_589_nm_by_polarisation": {"along a": 1.64, "along b": 2.63, "along c": 1.66}, "birefringence_at_long_wavelengths": 0.541, "birefringence_at_589_nm": 0.987, "abbe_number": null, "onset_of_direct_absorption_at_1_per_μm_eV": 2.61, "onset_above_band_gap_eV": 0.25, "onset_of_direct_absorption_at_10_per_μm_eV": 2.84, "direct_absorption_at_589_nm_per_μm": 0, "efficiency_of_an_ideal_solar_cell_0.5_μm_thick_by_direct_absorption_percent": 9.5}, "ground_state": {"method": "r²SCAN", "program": "dft", "energy_above_hull_meV_per_atom": 43, "magnetic_order": "antiferromagnetic"}, "notes_on_the_results": {"notes": ["Every transition is moved up by 1.69 eV, which makes the least direct gap 2.36 eV, as in HSE06. That is also its band gap.", "The transition across r²SCAN's least direct gap is forbidden or nearly so: its Kane energy 2|p|²/m is under 0.01 eV. The first transition at that point whose mean Kane energy is 1 eV or more lies 0.56 eV higher.", "Some polarisation reaches 1 per μm at 2.55 eV, and at 2.66 eV all of them do, a spread of 0.12 eV. By axis, it is first reached at 2.60 eV along a, 2.66 eV along b and 2.55 eV along c.", "Up to 9 eV, the mean ε₂, smoothed by 0.1 eV, has peaks of 8.8 at 3.0 eV and 2.2 at 7.4 eV.", "The mean index rises by 0.4096 from 656 to 486 nm, for an Abbe number of 2.5, which doesn't count, since the crystal absorbs at or near those wavelengths.", "Sunlight (AM1.5G) offers 8.1 mA/cm² above the band gap of 2.36 eV, of which a film 500 nm thick on a mirror, with no reflection at its front, absorbs 5.1. With only the radiative loss of a perfect absorber with that gap, a film's efficiency would be 9.5%. That is as uncertain as the absorption near the edge.", "The shift exceeds the gap that it corrects, so the strength of the absorption near the edge is uncertain. Where that absorption is strong, the index is uncertain too, even at long wavelengths. In a magnet one shift for all transitions is crude, and those within an ion's own shell, which colour many such crystals, are missing.", "The remaining notes are on the crystal's structure and ground state.", "Without a U, the gap in r²SCAN of a compound with moments on an open d shell can be several times too narrow."]}, "run_times": {"this_property": ["HSE06 single point with band energies (36 atoms, 18 k-points, bands at 6 k-points, spin-polarised): 76 s on 32 vCPUs (Intel Xeon).", "r²SCAN single point with independent-particle optics (36 atoms, 72 k-points, 36-point k-mesh for the optics, 326 bands, k·p interpolation between the k-points, spin-polarised): 2.8 min on 16 vCPUs (Intel Xeon).", "r²SCAN single point with independent-particle optics (36 atoms, 72 k-points, 1 k-point for the optics, 69 empty bands, spin-polarised): 30 s on 16 vCPUs (AMD EPYC).", "Together these used 93 vCPU-minutes."]}}